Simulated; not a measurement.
{"formula": "BaSrCr2O8", "space_group": "R-3", "property": "refractive index and optical absorption", "method": {"name": "r²SCAN by independent particles, moved to HSE06's gap, without excitons, local fields, phonons or spin–orbit coupling", "program": "dft", "known_error": "In our tests on 54 crystals with direct gaps over 1.2 eV, it missed the refractive index measured below the gap by 3% on average, while Abbe numbers were about a quarter too high, and absorption near the edge was often only half the measured."}, "notes": ["The chromate ion also absorbs light below this gap, by an excitation within the ion, so the gap is no edge of absorption. The onsets and the Abbe number are then too high, and the index too low.", "The onsets share the error of HSE06's gap. We have no test on chromates, and in our tests on 35 oxides of other early transition metals with wide gaps, HSE06 lay 1.0 eV above the measured edge of absorption on average.", "Coordinates of k are in the reciprocal axes of the conventional cell.", "The remaining notes are on the crystal's structure and ground state.", "In a chromate or an alkali metal's vanadate, the gap in r²SCAN can be too wide, as four were by 15 to 23% in our tests."], "structure": {"cell": {"a": 5.318, "c": 22.486}, "sites": [["Ba", "3a", 0, 0, 0], ["Sr", "3b", 0, 0, 0.5], ["Cr", "6c", 0, 0, 0.2553], ["O", "6c", 0, 0, 0.3279], ["O", "18f", 0.021, 0.3977, 0.4342]], "relaxed_in": "r²SCAN", "starting_structure": "a calculated one from the Alexandria database"}, "values": {"refractive_index_at_long_wavelengths": 2.0, "electronic_permittivity": 3.98, "refractive_index_at_589_nm": 2.06, "refractive_index_at_589_nm_by_polarisation": {"across c": 2.07, "along c": 2.05}, "birefringence_at_long_wavelengths": 0.014, "birefringence_at_589_nm": 0.015, "abbe_number": 21, "onset_of_direct_absorption_at_1_per_μm_eV": 4.61, "onset_above_band_gap_eV": 0.01, "onset_of_direct_absorption_at_10_per_μm_eV": 4.63, "direct_absorption_at_589_nm_per_μm": 0, "efficiency_of_an_ideal_solar_cell_0.5_μm_thick_by_direct_absorption_percent": 0.0}, "ground_state": {"method": "r²SCAN", "program": "dft", "energy_above_hull_meV_per_atom": 47, "magnetic_order": "none"}, "notes_on_the_results": {"notes": ["Every transition is moved up by 1.18 eV, which makes the least direct gap 4.61 eV, as in HSE06. That is also its band gap, to within 0.02 eV.", "The transition across r²SCAN's least direct gap, at the zone-boundary point k = (0, 0.5, 1), is weak: its Kane energy 2|p|²/m is 0.48 eV, as a mean over polarisations (0.60 across c and 0.23 along c). The first transition at that point whose mean Kane energy is 1 eV or more lies 0.38 eV higher. But absorption is strong just above that gap, so the transition across the least direct gap doesn't describe the edge.", "Up to 12 eV, the mean ε₂, smoothed, has 6 peaks, of which the lowest in energy and the most prominent are 7.7 at 4.9 eV, 5.9 at 6.8 eV, 6.5 at 7.8 eV and 3.9 at 9.8 eV."]}, "run_times": {"this_property": ["HSE06 single point (12 atoms, 32 k-points): 8 s on 16 vCPUs (AMD EPYC).", "r²SCAN single point with independent-particle optics, 2 runs (12 atoms, 81 k-points): 10 s (1 k-point for the optics, 40 empty bands) and 2.9 min (59 empty bands) on 4 vCPUs (AMD EPYC).", "Together these used 14 vCPU-minutes."]}}